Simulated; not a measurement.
{"formula": "CaCr(CO3)2", "space_group": "P-1", "property": "band gap and magnetic moments under pressure", "method": {"name": "r²SCAN+U (U = 1 eV on Cr), from cells of slightly less and more volume with the shape and atoms relaxed, at 0 K", "program": "dft", "known_error": "In our tests of r²SCAN on nine mostly stiff crystals without moments, the gap's dE/d ln V was on average 1.0 eV from the measured one and its dE/dP 7 meV per GPa, though a soft crystal's error per GPa can be many times that, and those tests say nothing of a magnet's slopes."}, "notes": ["The remaining notes are on the crystal's structure and ground state.", "In our tests on oxides, the gap in r²SCAN with a U missed measured ones by 0.5 eV on average, and was about as often too wide as too narrow.", "r²SCAN+U can choose the wrong magnetic order, or give one to a crystal that really has none."], "structure": {"cell": {"a": 4.719, "b": 4.952, "c": 5.954, "alpha": 91.68, "beta": 110.49, "gamma": 117.64}, "sites": [["Ca", "1a", 0, 0, 0], ["Cr", "1g", 0, 0.5, 0.5], ["C", "2i", 0.5014, 0.7264, 0.2636], ["O", "2i", 0.2381, 0.4813, 0.2745], ["O", "2i", 0.234, 0.2949, 0.7341], ["O", "2i", 0.4998, 0.0205, 0.757]], "relaxed_in": "r²SCAN+U (U = 1 eV on Cr)", "starting_structure": "a calculated one from the Alexandria database"}, "values": {"gap_slope_with_pressure_meV_per_GPa": -72.4, "gap_slope_with_log_volume_eV": 5.49, "least_direct_gap_slope_with_log_volume_eV": 5.85, "log_moment_slope_with_log_volume": 0.13, "hydrostatic_bulk_modulus_GPa": 75.8}, "ground_state": {"method": "r²SCAN+U", "program": "dft", "energy_above_hull_meV_per_atom": 74, "band_gap_eV": 2.03, "magnetic_order": "antiferromagnetic"}, "notes_on_the_results": {"notes": ["With 2% less and more volume (steps of 0.02 in ln V), and the shape and atoms relaxed, in the same magnetic order, the pressure changes by +1.62 and −1.41 GPa, which is a bulk modulus of 75.8 GPa. Each 1% of volume changes a by 0.09%, b by 0.24% and c by 0.40%, and the angles too.", "The r²SCAN+U gap changes by −111 meV when squeezed and by +108 meV when stretched, so dE/d ln V is 5.49 eV and dE/dP is −72.4 meV per GPa.", "The least direct gap changes by −117 meV when squeezed and by +117 meV when stretched, so its dE/d ln V is 5.85 eV and its dE/dP is −77.2 meV per GPa.", "The integral of the spin density's size, which is 0.41 μB per atom, changes by −0.27% when squeezed and by +0.26% when stretched, so d ln m/d ln V is 0.13."]}, "run_times": {"this_property": ["r²SCAN+U relaxation in a fixed cell, 9 runs (20 atoms, 192 k-points, spin-polarised): from 33 s (3 steps) to 73 s (5 steps) on 16 vCPUs (AMD EPYC), summing to 7.6 min.", "r²SCAN+U single point with band energies, 3 runs (20 atoms, 192 k-points, bands at 96 k-points, spin-polarised): 29 to 36 s each on 16 vCPUs (AMD EPYC), summing to 98 s.", "Together these used 2.5 vCPU-hours."]}}